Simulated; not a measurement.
{"step": "Si2H6* → 2 SiH3*", "covered_by": "O*, 16 in the cell, or 12.9 a nm²", "face": "tetragonal WSi₂(112)", "about": "Part of a network of reactions for the thermal atomic layer deposition of WSi2 on itself. The slab was cut from the crystal at rev-vdW-DF2's lattice (a = 3.226, c = 7.858 Å), and is 8.4 Å thick, with its lowest 57% of atoms held and Si outermost. In rev-vdW-DF2 it had the lowest surface energy of 19 endings of 9 low-index faces that aren't polar, each in its smallest cell, at chemical potentials midway between those of the film's equilibria with its two neighbouring solids. In rev-vdW-DF2's tests of this slab with Cl, CO and an adatom, a finer k-mesh than the energies' moved an energy of adsorption by up to 0.005 eV (0.3%), a wider cell (where the site was the same) by 0.04 eV (2.4%), and more held layers by 0.09 eV (5.5%), where the percentages are of those energies' mean size. Its outer atoms shift off their symmetric places, in patterns that lie within 0.02 eV a cell of one another. The film is taken to be this form of the crystal, though it may grow in another, or be amorphous.", "method": "Plane-wave PAW DFT in our DFT code. rev-vdW-DF2 made the structures and vibrations, from starts that learned potentials proposed, and r²SCAN+rVV10, optB88-vdW and RPBE are single points on those structures. optB88-vdW is close kin to rev-vdW-DF2, so their agreement shows little. RPBE has no dispersion, so it binds large fragments too weakly, to the slab and to each other. A star marks what is adsorbed. Energies are electronic, with no zero-point energy unless they say so. PET-MAD ran with D3 dispersion. The slab is W24Si60, with its lowest 48 atoms held, in a cell of 1.24 nm² by 27.5 Å, with a dipole correction. Its k-mesh is 2×2 shifted for structures and 3×3 for energies, which are extrapolated from a Gaussian smearing of 0.2 eV. Each energy had a search for lower electronic states. rev-vdW-DF2's also tested for a magnet, and the other methods have spin only where it found one. In a bond or a structure the slab's atoms are marked (s) and the layer's (l), and z is from the slab's highest atom under the layer alone. Atoms count as bonded within 1.22 times the sum of their covalent radii plus 0.1 Å, and hollows of different stacking aren't told apart. Wavenumbers are with the slab held still, so by the reduced mass the stretch of a bond to one of its atoms is too low, by up to about half where that atom is much the lighter. The layer is held still too, so the stretch of a heavy atom's bond to one of its light atoms can be several times too low. The layer's copies are spectators, and whatever the equation names is added to them. Every structure has that same count, which stay whole on the slab but are arranged anew, and its energy is taken against the layer alone, as its own search arranged it, which needn't be the lowest way. What is added can squeeze the spectators into the rest of a small cell, which can cost more than on a wide face at this coverage. Only a metal atom that is added, bare or in a complex, may bond to spectators, and not if one of its ligands is their like. Any other bond to one counts as another species, and so as another step. Whether such a layer would form, or last at a process's temperature, isn't tested here. Each reactant and product is at its lowest found, in a cell of its own with the whole layer. But Si2H6* was sought by landing the free molecule, so a lower form may lie behind a barrier. A path may pass through such a form, and the values still count from the given one.", "the_layer_alone_in_rev-vdW-DF2": {"copies_by_their_bonds": {"O to 2 Si": 12, "O to 2 Si and 1 W": 3, "O to 1 Si and 1 W": 1}, "copies_under_a_slab_atom": 3, "it_rebuilds_the_face": "It moves atoms of the slab by up to about 1.7 Å."}, "search": "The learned potential PET-MAD began 36 scans and 80 guesses with the bonds half made, tried tops in 112 further arrangements of the spectators, and refined the lowest. DFT tried 3 of its lowest paths, and a lower one may exist. Moves between sites, of the spectators too, are taken to be faster than the step.", "known_errors": ["Against 15 barriers of small molecules on Ru, Rh, Ir and NiAl, derived from measurements (three are those of functionals that match molecular beams, one of them RPBE), the mean absolute error was 0.41 eV (46% of the mean size) in rev-vdW-DF2, 0.50 (55%) in r²SCAN+rVV10, 0.35 (39%) in optB88-vdW and 0.16 (18%) in RPBE. On average rev-vdW-DF2 put the 7 from the gas 0.56 eV (77%) too low, the 5 splittings on the surface 0.29 eV (31%) too low and the 3 recombinations 0.28 eV (22%) too high. In rev-vdW-DF2, 29 differences between them of over 0.2 eV (0.87 on average) were 58% off, and 86% had the right sign. So rev-vdW-DF2 missed our pass mark (0.2 eV and 25%, with differences under 50% off and 85% right in sign). RPBE met it. Trends between faces are barely tested. No measured case had a halogen, a precursor or a large ligand, or was on Mo or a silicide.", "That check is of clean faces. Among spectators only two values were checked, water's binding among O on Ru and CO's barrier to burning among O on Rh (with 0.44 of a layer, against the measured 0.5), and the mean absolute error was 0.18 eV (20% of the mean size) in rev-vdW-DF2, 0.33 (37%) in r²SCAN+rVV10, 0.18 (21%) in optB88-vdW and 0.27 (30%) in RPBE. These are too few for a pass.", "A lower arrangement may exist. A fragment that is no step's reactant has seldom had such a start.", "Of 161 random states and tops on covered faces, a search twice as long from another seed found one lower by over 0.1 eV for 29 (18%), by 1.12 eV at most, and only a higher one for 25. It found one for 1 of the 2 that had none.", "In 14 random cases with no spin in the narrower cells, VASP's r²SCAN+rVV10 gave the saddles' heights over their two ends within 0.008 eV of this program's on average (1.0% of their mean size), and 0.04 eV at worst."], "outcome": "On the lowest proposed path DFT couldn't converge this step's saddle, so the barrier is only an estimate, which may be too high or too low. The top is no stationary point: DFT relaxed it with its reacting coordinates held where PET-MAD's path was highest, and with springs on any other bond within the adsorbate that was about to part. Its distances from the slab were held too, as a first relaxation slid away from that point or was otherwise unsound. ", "top_above_the_reactants_eV": {"clean": {"rev-vdW-DF2": 0.55, "r²SCAN+rVV10": 0.49, "optB88-vdW": 0.66, "RPBE": 0.73}}, "top_above_the_free_molecule_eV": {"clean": {"rev-vdW-DF2": 0.16, "r²SCAN+rVV10": 0.11, "optB88-vdW": 0.19, "RPBE": 0.94}}, "top_above_the_products_eV": {"clean": {"rev-vdW-DF2": 1.93, "r²SCAN+rVV10": 2.04, "optB88-vdW": 2.01, "RPBE": 2.16}}, "reaction_energy_eV": {"covered": {"rev-vdW-DF2": 0.08, "r²SCAN+rVV10": 0.16, "optB88-vdW": -0.07, "RPBE": 0.43, "range": "0.50 eV, 270% of their mean size (0.23 eV without RPBE)", "signs": "differ"}, "clean": {"rev-vdW-DF2": -1.38, "r²SCAN+rVV10": -1.55, "optB88-vdW": -1.35, "RPBE": -1.43}}, "in_rev-vdW-DF2": {"apart": {"Si2H6*": "H to 1 Si", "SiH3*": "Si to 1 Si"}, "at_the_top": {"bonds_to_the_slab_Å": {"Si5–Si(s)": [2.65], "H8–Si(s)": [1.72]}, "own_bonds_Å": {"Si1–H2": 1.48, "Si1–H3": 1.48, "Si1–H4": 1.49, "Si5–H6": 1.49, "Si5–H7": 1.49, "Si5–H8": 1.53}, "bader_charge_e": 0.12, "bader_charges_e": {"Si1": 2.16, "H2": -0.61, "H3": -0.61, "H4": -0.65, "Si5": 1.78, "H6": -0.6, "H7": -0.61, "H8": -0.74}, "work_function_eV": {"the_layer_alone": 5.9, "with_it": 4.86}, "moment_of_the_cell_μB": 0.03, "wavenumbers_cm-1": "110i 20 38 68 105 186 227 254 283 333 445 542 622 728 880 889 929 1094 1961 2132 2172 2174 2232 2266", "to_the_nearest_spectators_Å": ["H8–O(l) 2.85", "Si5–O(l) 2.96", "Si1–O(l) 3.01"], "structure_Å": "Si1 0.00 0.00 3.81; H2 -0.57 -1.28 3.36; H3 -0.50 1.28 3.26; H4 0.37 0.03 5.25; Si5 3.91 -0.05 2.38; H6 4.97 -1.03 2.75; H7 4.44 1.34 2.36; H8 3.55 -0.43 0.94; Si(s) 4.77 0.17 -0.11; O(l) 1.17 0.46 -0.34; O(l) 6.22 0.55 0.63; O(l) -1.12 -0.06 1.01"}}, "notes": ["Si2H6* is bound differently on the clean face (no bond to the slab), so the two faces' values are of unlike states.", "The top's structure and vibrations were found without spin. Its single point has spin, which lowers it by 0.02 eV in rev-vdW-DF2.", "In RPBE the reactant lies above the free molecule at this structure, so barriers and rates from that state mean little there."], "doubts": ["Some of these results are doubtful; see the notes after them."], "notes_on_the_results": {"doubts": ["Si2H6*, with the layer, moves an atom of the slab by about 1.69 Å, so it doesn't simply lie on the face as that was cut.", "SiH3*, with the layer, moves an atom of the slab by about 1.69 Å, so it doesn't simply lie on the face as that was cut.", "In rev-vdW-DF2 2 of 3 starts of SiH3* on the clean face didn't stay as they were. The lowest of those became SiH2* + H*, 0.44 eV below the given state, which may be short-lived.", "The top, with the layer, moves an atom of the slab by about 1.68 Å, so it doesn't simply lie on the face as that was cut."]}, "run_times": ["a search for a fragment's layers with the learned potential PET-MAD (113 atoms): 4,256 s on 16 vCPUs (AMD EPYC).", "anneals by molecular dynamics, and relaxations with a learned potential, and not DFT (100 atoms): 118 s on one shared H100.", "relaxations with a learned potential, and not DFT (100 atoms): 2 s on one shared H100.", "rev-vdW-DF2 relaxation of a slab in our DFT code, 3 runs (100 atoms): 51 to 137 s each on 16 vCPUs (AMD EPYC).", "rev-vdW-DF2 single point on a slab in our DFT code, with a search for lower electronic states, 4 runs (100 to 108 atoms): 39 to 1,020 s each on 16 vCPUs (AMD EPYC, Intel Xeon).", "a search for a fragment's poses with the learned potential PET-MAD (92 atoms): 310 s on 16 vCPUs (AMD EPYC).", "a search for a step's saddles with the learned potential PET-MAD, 2 runs (92 to 108 atoms): 1,187 to 4,156 s each on 16 vCPUs (AMD EPYC).", "a search for a fragment's poses among spectators with the learned potential PET-MAD (108 atoms): 860 s on 16 vCPUs (Intel Xeon).", "rev-vdW-DF2 search for a saddle and its ends in our DFT code, with the learned potential PET-MAD choosing the steps, 2 runs (108 atoms): 1,676 to 4,005 s each on 16 vCPUs (AMD EPYC, Intel Xeon).", "r²SCAN+rVV10 single point on a slab in our DFT code, with a search for lower electronic states (100 atoms): 160 s on 16 vCPUs (AMD EPYC).", "optB88-vdW single point on a slab in our DFT code, with a search for lower electronic states (100 atoms): 50 s on 16 vCPUs (AMD EPYC).", "RPBE single point on a slab in our DFT code, with a search for lower electronic states (100 atoms): 95 s on 16 vCPUs (Intel Xeon).", "rev-vdW-DF2 relaxation of a held top in our DFT code, with the learned potential PET-MAD choosing the steps, 2 runs (108 atoms): 166 to 206 s each on 16 vCPUs (AMD EPYC, Intel Xeon).", "r²SCAN+rVV10 single point on a slab in our DFT code, with a search for lower electronic states (108 atoms): 429 s on 32 vCPUs (AMD EPYC).", "optB88-vdW single point on a slab in our DFT code, with a search for lower electronic states (108 atoms): 147 s on 32 vCPUs (AMD EPYC).", "RPBE single point on a slab in our DFT code, with a search for lower electronic states (108 atoms): 104 s on 32 vCPUs (AMD EPYC).", "rev-vdW-DF2 force constants of an adsorbate by finite differences in our DFT code, 2 runs (108 atoms): 346 to 945 s each on 16 vCPUs (AMD EPYC, Intel Xeon)."]}